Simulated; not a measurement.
{"series": "A film of tetragonal (P4mm) KNbO₃ (001), 17 cation planes thick, at the polar bulk's lattice, between TiN(001) electrodes", "what_changes": "the film's endings", "about": "These values are gathered from the members' own records, and the series may have further members that aren't given here. A pair of members is compared in the methods that have both. The methods disagree on it if two put it in opposite orders, each by more than any stated margin, and it's otherwise too close to tell if one is within that margin. Signs are counted likewise. A percentage is null where the mean size is within the margin. Agreement between methods doesn't show that they're right.", "quantities": [{"quantity": "the upward polarisation in the film's middle, as a share of the bulk's at the same strain, after relaxing from the upward state", "methods_and_checks": ["Each is a shorted, periodic stack at 0 K, relaxed in r²SCAN+rVV10 in VASP from one domain, with interfaces that the learned potential PET-MAD proposed. The other methods are single points on that structure. The electrodes are strained onto the film, by amounts and in cells that can differ between members. An alloy is one ordered arrangement. A stack with an electrode of pure Fe, Co or Ni has collinear spin, and any other has no spin, even if it's magnetic. The barriers' changes on switching also miss our mark. Eight are a mean of 0.7 eV (130%) from measured ones, which is worse than guessing no change. SrRuO₃'s screening length on BaTiO₃ is 2.1 and 3.4 times two measured ones. An electrode twice as thick moved two stacks' changes by 0.05 eV (14 and 10%). Faces of nearly the same energy can have very different barriers, and the search can miss a lower one. Between HfO₂, Hf₀.₅Zr₀.₅O₂ and ZrO₂ on one electrode, beyond the usual shift between those films, 30% of the barriers differed by over 0.25 eV (14% of their mean), and the worst by 2.5 eV, which can reverse the change on switching. So such a difference may come from the face that was found, and not from the film or electrode."], "members": [{"member": "ending in KO", "note": "Polarised upwards: Its polar displacements reverse part of the way across, and point inwards on both sides, so its polarisation and field are only means over two opposed domains. It has doubts on the k-mesh and a rough line-up. ", "r²SCAN+rVV10": -0.02}, {"member": "ending in NbO₂", "note": "It has doubts on the k-mesh. ", "r²SCAN+rVV10": 0.79}]}]}